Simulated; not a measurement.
{"title": "The resistivity that dilute C adds to NiSi2", "method": "Plane-wave PAW DFT in our DFT code, at 570 eV with a Fermi–Dirac smearing of 0.1 eV. In a small cell of 81 sites, r²SCAN relaxed each defect from one or more shaken starts with no symmetry, and the lowest end was searched for lower electronic and magnetic states in each functional but LAK, which is run without spin, and only where r²SCAN finds no moment. A moment that gains under 0.01 eV is dropped. That form, and up to two within 0.2 eV of it, were then relaxed with their symmetry held in a large cell of 192 sites at the crystal's own lattice, which chose between them. The resistivity is that of a lone defect in the infinite metal, to all orders in the large cell's self-consistent potential (on 3×3×3 k-points), and is averaged over its equivalent sites and orientations. One at.% is one defect for each 100 of the crystal's atoms. At the Si site, a separate search in that small cell began with the guest in holes beside the empty site, or in the place of an unlike neighbour that had moved onto it. A few of its lowest new ends were further starts, and were ranked in the large cell too. One is taken if it's lower by about 0.02 eV or more. At the Si site, a lower form of another sort, with the guest well off that site or a host atom off its own, is given separately, as a pair. Its gain is from the final runs, while the energies of the next lowest ends are the relaxations', so the two can differ. PBEsol, RPBE and LAK take the same structure, scaled to their own volume of the crystal. It's the cold, dilute limit, with no phonons, clusters or Kondo effect, and with no spin–orbit coupling unless that is named.", "our tests": "In our r²SCAN tests on about ten symmetric defects in six good metals, a denser mesh or a smearing of 0.04 eV changed the resistivity by at most 2%, and a cell of half the size by at most 4% (or 5% for one very weak scatterer). On 28 impurities' places, about twice as many fresh starts of the same kinds found nothing lower by more than about 0.01 eV, but other kinds of start often did. The functionals' spread is no bound on the error. Every guest between the sites also had a separate search, which began with it in a host atom's place. That found a lower form for about one in twelve, all in compounds, and their records give that form or tell of it. About half of all the guests between the sites also had a wider search in VASP, which led to a form lower than ours for about 4% of them, so some of the rest probably have one too. Where H, B, C, N, O, F, P, S, Cl or Ar stands for a host atom, it was also searched from farther off that site. That found a lower form or pair at about one site in five, as their records say. Other guests had that search only in a few roomy hosts. About 600 of the searched sites also had a wider search in VASP, which led to a still lower form or pair at about 4% of them, so some of the rest probably have one too.", "lab check": "This method passed its lab check on elemental metals. The main method differed from the measured residual resistivities of 67 solutes and vacancies, in 12 elemental metals, by 30% on average, where our limit for passing is 35%. The 6 vacancies were off by a factor of 1.6 on average (5 too high), and the 12 solutes in cobalt by a factor of 1.6 on average (11 too low). The worst was a magnetic solute, too low by a factor of 4.9 in r²SCAN, but within a quarter in three other functionals. The main method differed from 6 less certain values, among them Ru's only two, by a factor of 2.3 on average. We found no measurement for Rh, Ir or a compound.", "host": {"formula": "NiSi2", "structure": "fluorite", "space group": "Fm-3m (225)", "a, b and c in r²SCAN, Å": [5.386, 5.386, 5.386], "note": "By our own energies silicon separates from this compound before it reaches its exact composition. Even beside silicon, Ni would occupy more than 2% of the Si sites at 400 °C in r²SCAN and RPBE, though not in PBEsol, so the real crystal may never be dilute in its defects."}, "defects": [{"defect": "C between the sites", "the added resistivity in the dilute limit, in µΩ·cm per at.%, as a mean over directions": {"r²SCAN": 23.1, "PBEsol": 21.0, "RPBE": 20.5, "LAK": 24.5}, "the methods' range, as % of their mean": 18, "that resistivity from the small cell, in r²SCAN": {"relaxed": 22.5}, "the relaxed defect, in r²SCAN": {"nearest atoms' distances from it, Å (and those of their sites in the perfect crystal)": ["1 Si at 1.78 (1.33)", "2 Si at 1.86 (1.99)", "1 Ni at 1.91 (1.51)"], "largest move of a host atom, Å": 0.53, "swelling of the crystal at a fixed number of sites, Å³, from the stress": 11.2, "Bader charge, e": -2.5, "host atoms' median Bader charges, e": {"Ni": -0.98, "Si": 0.49}}, "search": {"starts": 4, "of which ended in this form": 3, "next lowest ends, in r²SCAN": [{"eV higher, in the small cell": 0.37, "nearest atoms": {"Si": 2, "Ni": 2}, "shortest distance, Å": 1.76}]}}, {"defect": "C bound to a vacancy on the Ni site", "the added resistivity in the dilute limit, in µΩ·cm per at.%, as a mean over directions": {"r²SCAN": 42.7, "PBEsol": 37.7, "RPBE": 35.1, "LAK": 45.4}, "the methods' range, as % of their mean": 26, "that resistivity from the small cell, in r²SCAN": {"relaxed": 41.9, "with the host's atoms left on their sites": 40.8}, "the relaxed defect, in r²SCAN": {"nearest atoms' distances from it, Å (and those of their sites in the perfect crystal)": ["1 Si at 1.82 (1.29)", "3 Si at 1.95 (2.21)"], "largest move of a host atom, Å": 0.53, "distance from the site's middle, Å": 1.04, "swelling of the crystal at a fixed number of sites, Å³, from the stress": 0.6, "Bader charge, e": -2.66, "host atoms' median Bader charges, e": {"Ni": -0.98, "Si": 0.49}}, "search": {"starts": 6, "of which ended in this form": 3, "next lowest ends, in r²SCAN": [{"eV higher, in the small cell": 0.23, "nearest atoms": {"Si": 4}, "shortest distance, Å": 1.88}, {"eV higher, in the small cell": 0.38, "nearest atoms": {"Si": 4}, "shortest distance, Å": 1.8}]}}, {"defect": "C on the Si site", "the added resistivity in the dilute limit, in µΩ·cm per at.%, as a mean over directions": {"r²SCAN": 5.33, "PBEsol": 5.44, "RPBE": 5.22, "LAK": 5.42}, "the methods' range, as % of their mean": 4, "that resistivity from the small cell, in r²SCAN": {"relaxed": 5.4, "with the host's atoms left on their sites": 5.64}, "the relaxed defect, in r²SCAN": {"nearest atoms' distances from it, Å (and those of their sites in the perfect crystal)": ["4 Ni at 2.32 (2.33)", "6 Si at 2.65 (2.69)"], "largest move of a host atom, Å": 0.04, "swelling of the crystal at a fixed number of sites, Å³, from the stress": -7.9, "Bader charge, e": -0.69, "host atoms' median Bader charges, e": {"Ni": -0.97, "Si": 0.49}}, "search": {"starts": 6, "of which ended in this form": 5, "next lowest ends, in r²SCAN": [{"eV higher, in the small cell": 1.17, "nearest atoms": {"Si": 2, "Ni": 3}, "shortest distance, Å": 1.83}]}, "doubts": ["Some of these results are doubtful; see the notes after them."], "notes_on_the_results": {"doubts": ["In r²SCAN it's only metastable, since the same atoms are 0.71 eV lower as a pair: C at a vacancy of Ni, near Ni on the Si site."]}}], "lower pairs": [{"defect": "C at a vacancy of Ni, near Ni on the Si site", "the added resistivity in the dilute limit, in µΩ·cm per at.%, as a mean over directions": {"r²SCAN": 44.0, "PBEsol": 39.2, "RPBE": 36.2, "LAK": 46.1}, "the methods' range, as % of their mean": 24, "its energy less that of C on the Si site, which has the same atoms, eV": {"r²SCAN": -0.71, "PBEsol": -0.83, "RPBE": -0.93}, "that resistivity from the small cell, in r²SCAN": {"relaxed": 39.7}, "the relaxed defect, in r²SCAN": {"nearest atoms' distances from it, Å (and those of their sites in the perfect crystal)": ["1 Si at 1.82 (1.30)", "3 Si at 1.95 (2.21)"], "largest move of a host atom, Å": 2.19, "distance from the site's middle, Å": 3.36, "its distance from the nearest site, which is Ni's, Å": 1.03, "host atoms that moved over 1 Å": ["Ni by 2.19 Å, to 0.14 Å from the nearest site, which is Si's"], "swelling of the crystal at a fixed number of sites, Å³, from the stress": -6.8, "Bader charge, e": -2.65, "host atoms' median Bader charges, e": {"Ni": -0.97, "Si": 0.49}}, "search": {"starts": 8, "of which ended in this form": 1, "next lowest ends, in r²SCAN": [{"eV higher, in the large cell": 0.09, "nearest atoms": {"Si": 3, "Ni": 1}, "shortest distance, Å": 1.81}, {"eV higher, in the large cell": 0.73, "nearest atoms": {"Ni": 4, "Si": 6}, "shortest distance, Å": 2.32}]}, "doubts": ["Some of these results are doubtful; see the notes after them."], "notes_on_the_results": {"doubts": ["Its r²SCAN energy of formation is about 0.3 eV lower than in the small cell, and so may not have converged.", "Even the large cell's outer half moves by 0.03 Å (rms), where under 0.01 is usual, so the defect's resistivity and energy may depend on the cell."]}}], "where it sits": {"about": "Each place's energy over the lowest one's, in eV, with any host atom that it replaces returned to the crystal. Vibrations are left out, and this doesn't say how much dissolves. Those of the lower pairs that have a displaced host atom are left out of all this, and can be the lowest near a bound. The energies depend on the host's chemical potentials, and are given at the two outer bounds, where one of its own point defects costs nothing. A compound that forms a second phase first can stop an eV or more short of either. A functional is left out if those defects lack it, or if in it they would form by themselves. A place that is lowest at both bounds is lowest at any composition, and otherwise these don't settle it.", "at the bound that is rich in Ni": {"between the sites": {"r²SCAN": 0.06, "PBEsol": 0.06, "RPBE": 0.02}, "bound to a vacancy on the Ni site": {"r²SCAN": 0.0, "PBEsol": 0.0, "RPBE": 0.0}, "on the Si site": {"r²SCAN": 0.32, "PBEsol": 0.44, "RPBE": 0.51}}, "at the bound that is rich in Si": {"between the sites": {"r²SCAN": 1.56, "PBEsol": 1.48, "RPBE": 1.33}, "bound to a vacancy on the Ni site": {"r²SCAN": 0.0, "PBEsol": 0.0, "RPBE": 0.0}, "on the Si site": {"r²SCAN": 2.57, "PBEsol": 2.56, "RPBE": 2.48}}, "halfway between those": {"between the sites": {"r²SCAN": 0.81, "PBEsol": 0.77, "RPBE": 0.68}, "bound to a vacancy on the Ni site": {"r²SCAN": 0.0, "PBEsol": 0.0, "RPBE": 0.0}, "on the Si site": {"r²SCAN": 1.45, "PBEsol": 1.5, "RPBE": 1.5}}}, "series": ["The resistivity of C between the sites in conductors for wiring", "The resistivity of foreign atoms between the sites of NiSi2", "The resistivity of C in place of an atom in conductors for wiring", "The resistivity of foreign atoms on the Ni site of NiSi2", "The resistivity of foreign atoms on the Si site of NiSi2", "The resistivity of C paired with a vacancy or a displaced atom in conductors for wiring"], "structures, in r²SCAN": {"crystal": {"primitive vectors, Å": [[0.0, 2.6932, 2.6932], [2.6932, 0.0, 2.6932], [2.6932, 2.6932, 0.0]], "atoms, Å": ["Ni 0 0 0", "Si 1.3466 1.3466 1.3466", "Si 4.0397 4.0397 4.0397"], "supercell, in primitive vectors": [[4, 0, 0], [0, 4, 0], [0, 0, 4]]}, "C between the sites": {"place in the crystal, Å": [3.1, 3.986, 3.1], "nearest atoms, from there": ["C 0 0 0", "Si 1.242 -0.261 1.242", "Si 0.848 -0.071 -1.649", "Si -1.649 -0.071 0.848", "Ni -0.556 1.738 -0.556", "Si -1.844 0.174 -1.844", "Ni 2.451 -1.437 -0.362", "Ni -0.362 -1.437 2.451", "Si 0.994 -2.733 0.994", "Si 0.908 2.795 0.908", "Si -1.735 -2.626 0.952", "Si 0.952 -2.626 -1.735", "Ni -0.46 -1.272 -3.104", "Ni -3.104 -1.272 -0.46", "Si 0.947 2.827 -1.792", "Si -1.792 2.827 0.947", "Ni 2.287 1.428 2.287", "Si -1.755 -2.645 -1.755", "Si 3.688 0.046 0.943", "Si 0.943 0.046 3.688", "Si -1.872 2.86 -1.872", "Si -1.714 0.024 3.617", "Si 3.617 0.024 -1.714", "Ni 2.243 1.351 -3.034", "Ni -3.034 1.351 2.243", "Ni -0.399 -3.981 -0.399"]}, "C bound to a vacancy on the Ni site": {"place in the crystal, Å": [0.0, 0.0, 0.0], "nearest atoms, from there": ["C 0.602 0.602 0.602", "Si -1.117 1.254 1.254", "Si 1.254 -1.117 1.254", "Si 1.254 1.254 -1.117", "Si -1.267 -1.267 -1.267", "Si -1.414 -1.414 1.229", "Si -1.414 1.229 -1.414", "Si 1.229 -1.414 -1.414", "Si 1.651 1.651 1.651", "Ni 0 -2.611 2.616", "Ni 0 2.616 -2.611", "Ni -2.611 0 2.616", "Ni -2.611 2.616 0", "Ni 2.616 0 -2.611", "Ni 2.616 -2.611 0", "Ni -2.753 -2.753 -0.073", "Ni -2.753 -0.073 -2.753", "Ni -0.073 -2.753 -2.753", "Ni 2.793 2.793 0.048", "Ni 2.793 0.048 2.793", "Ni 0.048 2.793 2.793", "Si 1.356 -1.308 4", "Si 1.356 4 -1.308", "Si -1.308 1.356 4", "Si -1.308 4 1.356", "Si 4 1.356 -1.308", "Si 4 -1.308 1.356"]}, "C on the Si site": {"place in the crystal, Å": [1.347, 1.347, 1.347], "nearest atoms, from there": ["C 0 0 0", "Ni -1.342 -1.342 -1.342", "Ni 1.342 1.342 -1.342", "Ni 1.342 -1.342 1.342", "Ni -1.342 1.342 1.342", "Si 0 0 2.652", "Si 0 2.652 0", "Si -2.652 0 0", "Si 2.652 0 0", "Si 0 -2.652 0", "Si 0 0 -2.652", "Si 2.68 2.68 0.001", "Si -2.68 -2.68 0.001", "Si 2.68 0.001 2.68", "Si -0.001 -2.68 2.68", "Si -2.68 0.001 -2.68", "Si -0.001 2.68 -2.68", "Si 0.001 2.68 2.68", "Si -2.68 -0.001 2.68", "Si -2.68 2.68 -0.001", "Si 0.001 -2.68 -2.68", "Si 2.68 -0.001 -2.68", "Si 2.68 -2.68 -0.001"]}, "C at a vacancy of Ni, near Ni on the Si site": {"place of the site that lost its atom, Å": [1.347, 1.347, 1.347], "nearest atoms, from there": ["Ni -0.081 -0.081 -0.081", "Si -2.403 0.059 0.059", "Si 0.059 -2.403 0.059", "Si 0.059 0.059 -2.403", "Ni 1.48 1.48 -1.341", "Ni 1.48 -1.341 1.48", "Ni -1.341 1.48 1.48", "Si 0.031 0.031 2.612", "Si 0.031 2.612 0.031", "Si 2.612 0.031 0.031", "C -1.94 -1.94 -1.94", "Si -2.589 -2.589 -0.217", "Si -2.589 -0.217 -2.589", "Si -0.217 -2.589 -2.589", "Si 0.03 -2.669 2.684", "Si 0.03 2.684 -2.669", "Si -2.669 0.03 2.684", "Si -2.669 2.684 0.03", "Si 2.684 0.03 -2.669", "Si 2.684 -2.669 0.03", "Si 2.733 2.733 0.046", "Si 2.733 0.046 2.733", "Si 0.046 2.733 2.733", "Si -2.988 -2.988 -2.988", "Ni -4.12 -4.12 -1.381", "Ni -4.12 -1.381 -4.12", "Ni -1.381 -4.12 -4.12"]}}, "run_times": ["r²SCAN relaxation of the perfect crystal in our DFT code (3 atoms): 9 s on 8 vCPUs (AMD EPYC).", "r²SCAN relaxations from several starts, without symmetry, in our DFT code, 5 runs (81 to 82 atoms): 331 to 1,421 s each on 16 vCPUs (AMD EPYC).", "r²SCAN search for lower electronic states in our DFT code, 4 runs (81 to 82 atoms): 230 to 531 s each on 16 vCPUs (AMD EPYC).", "PBEsol stresses of the perfect crystal, for its volume, in our DFT code (3 atoms): 7 s on 8 vCPUs (AMD EPYC).", "PBEsol search for lower electronic states in our DFT code, 4 runs (81 to 82 atoms): 141 to 253 s each on 16 vCPUs (AMD EPYC).", "RPBE stresses of the perfect crystal, for its volume, in our DFT code (3 atoms): 7 s on 8 vCPUs (AMD EPYC).", "RPBE search for lower electronic states in our DFT code, 4 runs (81 to 82 atoms): 139 to 311 s each on 16 vCPUs (AMD EPYC).", "r²SCAN relaxation in our DFT code, 5 runs (192 to 193 atoms): 120 to 756 s each on 16 vCPUs (AMD EPYC, Intel Xeon).", "r²SCAN residual resistivity in our DFT code, 10 runs (81 to 193 atoms): 56 to 426 s each on 16 vCPUs (AMD EPYC, Intel Xeon).", "PBEsol residual resistivity in our DFT code, 4 runs (192 to 193 atoms): 154 to 341 s each on 16 vCPUs (AMD EPYC).", "RPBE residual resistivity in our DFT code, 4 runs (192 to 193 atoms): 159 to 306 s each on 16 vCPUs (AMD EPYC).", "LAK stresses of the perfect crystal, for its volume, in our DFT code (3 atoms): 10 s on 8 vCPUs (AMD EPYC).", "LAK residual resistivity in our DFT code, 4 runs (192 to 193 atoms): 203 to 546 s each on 16 vCPUs (AMD EPYC).", "r²SCAN single point on the perfect supercell in our DFT code, 2 runs (81 to 192 atoms): 11 to 22 s each on 16 vCPUs (AMD EPYC).", "PBEsol single point on the perfect supercell in our DFT code (192 atoms): 18 s on 16 vCPUs (AMD EPYC).", "RPBE single point on the perfect supercell in our DFT code (192 atoms): 20 s on 16 vCPUs (AMD EPYC).", "r²SCAN stresses of the perfect crystal, for its volume, in our DFT code (3 atoms): 10 s on 8 vCPUs (AMD EPYC)."]}